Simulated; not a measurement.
{"formula": "Cu3Ag3Zn2", "space_group": "Amm2", "property": "electric field gradients and quadrupole couplings", "method": {"name": "r²SCAN", "program": "dft", "known_error": "In our tests on 74 crystals, 83 quadrupole couplings of various elements lay typically 10% from the measured ones, and within 25% four times in five, though small ones can be far off."}, "notes": ["The gradients are for atoms at rest. Vzz is the tensor's principal value of largest size. A coupling is the size of eQVzz/h, for the isotope's tabulated quadrupole moment Q (Stone, IAEA, INDC(NDS)-0833, 2021). A site's number counts its element's sites in the structure's order."], "caution": "Some of these results are doubtful; see the notes after them.", "values": {"sites": {"Cu1": {"Vzz_1e21_V_per_m2": 1.06, "asymmetry": 0.63, "Vzz_axis": "along b (towards a neighbouring Zn)", "isotope": "63Cu", "quadrupole_coupling_size_MHz": 5.66, "highest_NQR_line_MHz": 3.01}, "Cu2": {"Vzz_1e21_V_per_m2": 0.88, "asymmetry": 0.5, "Vzz_axis": "towards a neighbouring Zn", "isotope": "63Cu", "quadrupole_coupling_size_MHz": 4.67, "highest_NQR_line_MHz": 2.43}, "Ag1": {"Vzz_1e21_V_per_m2": -1.77, "asymmetry": 0.62}, "Ag2": {"Vzz_1e21_V_per_m2": -1.59, "asymmetry": 0.53}, "Zn1": {"Vzz_1e21_V_per_m2": 0.43, "asymmetry": 0.71, "isotope": "67Zn", "quadrupole_coupling_size_MHz": 1.27, "highest_NQR_line_MHz": 0.351}, "Zn2": {"Vzz_1e21_V_per_m2": 0.43, "asymmetry": 0.09, "isotope": "67Zn", "quadrupole_coupling_size_MHz": 1.26, "highest_NQR_line_MHz": 0.379}}}, "structure": {"cell": {"a": 4.437, "b": 5.488, "c": 9.388}, "sites": [["Cu", "2a", 0, 0, 0], ["Cu", "4e", 0.5, 0.2395, 0.0795], ["Ag", "2b", 0.5, 0, 0.3404], ["Ag", "4d", 0, 0.2466, 0.7455], ["Zn", "2a", 0, 0, 0.5038], ["Zn", "2b", 0.5, 0, 0.842]], "relaxed_in": "r²SCAN", "starting_structure": "a calculated one from the Open Quantum Materials Database"}, "ground_state": {"method": "r²SCAN", "program": "dft", "energy_above_hull_meV_per_atom": 99, "magnetic_order": "none"}, "notes_on_the_results": {"notes": ["At Cu1, a coarser mesh of k-points changes the gradient by 10%.", "At Cu2, a coarser mesh of k-points changes the gradient by 7%.", "By Löwdin's projections, Cu1's d orbitals hold 9.83 electrons, and dxy + dx²−y² − (dxz + dyz)/2 − dz² is 0.00, with z along the axis of Vzz; Cu2's d orbitals hold 9.83 electrons, and dxy + dx²−y² − (dxz + dyz)/2 − dz² is 0.00, with z along the axis of Vzz. These counts move charge from anions to cations, so they compare only between sites with like neighbours, and to about 0.03 electron. A positive imbalance makes Vzz more positive, but uneven p orbitals, which aren't counted, often outweigh it.", "At Ag1, Ag2, Zn1 and Zn2, a coarser mesh of k-points may change the gradient by up to a quarter, or by 0.04 × 10²¹ V/m² where it is small."]}, "run_times": {"this_property": ["r²SCAN single point with electric field gradients, 2 runs (8 atoms): 43 s (1,728 k-points) and 68 s (3,744 k-points) on 16 vCPUs (Intel Xeon).", "r²SCAN single point (8 atoms, 768 k-points): 77 s on 4 vCPUs (Intel Xeon).", "Together these used 35 vCPU-minutes."]}}